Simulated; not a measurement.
{"formula": "Rh2Pt3Cu", "space_group": "P4/mmm", "property": "electric field gradients and quadrupole couplings", "method": {"name": "r²SCAN", "program": "dft", "known_error": "These runs use the DFT code's usual PAW data, as the ground state did."}, "notes": ["The gradients are for atoms at rest. Vzz is the tensor's principal value of largest size. A coupling is the size of eQVzz/h, for the isotope's tabulated quadrupole moment Q (Stone, IAEA, INDC(NDS)-0833, 2021). A site's number counts its element's sites in the structure's order.", "Spin–orbit coupling is left out, which can move the gradients at and beside Pt. In our tests it moved some heavy elements' by next to nothing, and Bi's in Bi₂Se₃ by over half.", "The gradients are those of the magnetic state, whose order, uneven filling of the orbitals or slight distortion can give a site a gradient or an asymmetry that the structure's symmetry forbids. Where it makes a site's atoms differ, the largest is given. An NQR line leaves out the hyperfine field of that order, which would split it.", "The remaining notes are on the crystal's structure and ground state.", "The magnetic orders were compared without spin–orbit coupling, which is strong on Rh, and can change which is lowest.", "r²SCAN can give a metal moments that are too large, or that the real one lacks, and can choose the wrong order."], "caution": "Some of these results are doubtful; see the notes after them.", "structure": {"cell": {"a": 2.737, "c": 11.382}, "sites": [["Rh", "2g", 0, 0, 0.17], ["Pt", "1c", 0.5, 0.5, 0], ["Pt", "2h", 0.5, 0.5, 0.3405], ["Cu", "1b", 0, 0, 0.5]], "relaxed_in": "r²SCAN", "starting_structure": "a calculated one from the Alexandria database"}, "values": {"sites": {"Rh": {"Vzz_1e21_V_per_m2": -1.38, "asymmetry": 0.0}, "Pt1": {"Vzz_1e21_V_per_m2": 1.3, "asymmetry": 0.0, "Vzz_axis": "along c"}, "Pt2": {"Vzz_1e21_V_per_m2": 3.28, "asymmetry": 0.0, "Vzz_axis": "along c"}, "Cu": {"Vzz_1e21_V_per_m2": -0.28, "asymmetry": 0.0, "isotope": "63Cu", "quadrupole_coupling_size_MHz": 1.51, "highest_NQR_line_MHz": 0.756}}}, "ground_state": {"method": "r²SCAN", "program": "dft", "energy_above_hull_meV_per_atom": 28, "magnetic_order": "antiferromagnetic"}, "notes_on_the_results": {"notes": ["By Löwdin's projections in the DFT code, Pt1's d orbitals hold 8.85 electrons, and dxy + dx²−y² − (dxz + dyz)/2 − dz² is +0.01, with z along the axis of Vzz; Pt2's d orbitals hold 9.00 electrons, and dxy + dx²−y² − (dxz + dyz)/2 − dz² is −0.09, with z along the axis of Vzz. These counts move charge from anions to cations, so they compare only between sites with like neighbours, and to about 0.03 electron. A positive imbalance makes Vzz more positive, but uneven p orbitals, which aren't counted, often outweigh it.", "The gradient at Pt1 and Pt2 is what is left of large parts that cancel.", "At Rh and Cu, a coarser mesh of k-points may change the gradient by up to a quarter, or by 0.04 × 10²¹ V/m² where it is small.", "We haven't compared a gradient at Pt1 and Pt2 with measurement, so the known error doesn't cover it."]}, "run_times": {"this_property": ["r²SCAN single point with electric field gradients (6 atoms, 4,410 k-points, spin-polarised): 62 s on 16 vCPUs (Intel Xeon).", "r²SCAN single point with electric field gradients on a coarser k-mesh as a check (6 atoms, 2,166 k-points, spin-polarised): 2.1 min on 4 vCPUs (Intel Xeon).", "r²SCAN single point (6 atoms, 972 k-points, spin-polarised): 2.0 min on 4 vCPUs (AMD EPYC).", "Together these used 33 vCPU-minutes."]}}